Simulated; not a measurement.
{"formula": "Bi2Te3", "space_group": "Fmm2", "property": "electric field gradients and quadrupole couplings", "method": {"name": "r²SCAN+rVV10", "program": "dft", "known_error": "In our tests on 74 crystals, 83 quadrupole couplings of various elements lay typically 10% from the measured ones, and within 25% four times in five, though small ones can be far off."}, "notes": ["The gradients are for atoms at rest. Vzz is the tensor's principal value of largest size. A coupling is the size of eQVzz/h, for the isotope's tabulated quadrupole moment Q (Stone, IAEA, INDC(NDS)-0833, 2021, and for Bi arXiv:2503.19488). A site's number counts its element's sites in the structure's order. The gradients are calculated with harder PAW data than usual, which can change the gradients at elements other than Bi by about a tenth.", "Spin–orbit coupling is left out, which can move the gradients at and beside Bi and Te. In our tests it moved some heavy elements' by next to nothing, and Bi's in Bi₂Se₃ by over half.", "The remaining notes are on the crystal's structure and ground state.", "The ground state's two gaps alone don't show whether spin–orbit coupling has inverted the bands.", "Without spin–orbit coupling, the gap in r²SCAN+rVV10 of a compound of Pb, Bi or Po can be far wider than the real one, as it is in PbTe and Bi₂Te₃.", "With spin–orbit coupling a gap in r²SCAN+rVV10 is usually too narrow, unless the bands are inverted, so it needn't be nearer the real one than the gap without."], "caution": "Some of these results are doubtful; see the notes after them.", "structure": {"cell": {"a": 4.393, "b": 21.723, "c": 7.517}, "sites": [["Bi", "8c", 0, 0.0962, 0], ["Te", "4a", 0, 0, 0.3337], ["Te", "8c", 0, 0.1754, 0.6642]], "relaxed_in": "r²SCAN+rVV10", "starting_structure": "a calculated one from the Alexandria database"}, "values": {"sites": {"Bi": {"Vzz_1e21_V_per_m2": 3.5, "asymmetry": 0.03, "Vzz_axis": "at 38° to its shortest bond (to Te)", "isotope": "209Bi", "quadrupole_coupling_size_MHz": 35.7, "highest_NQR_line_MHz": 5.96}, "Te1": {"Vzz_1e21_V_per_m2": 13.0, "asymmetry": 0.02}, "Te2": {"Vzz_1e21_V_per_m2": 3.59, "asymmetry": 0.86}}}, "ground_state": {"method": "r²SCAN+rVV10", "program": "dft", "energy_above_hull_meV_per_atom": 16, "magnetic_order": "none"}, "notes_on_the_results": {"notes": ["Among the atoms of Bi, Vzz lies along 2 different directions.", "By Löwdin's projections, Bi's p orbital along the axis of Vzz holds 0.85 electrons, and the two across it 0.87 each on average. These counts move charge from anions to cations, so they compare only between sites with like neighbours, and to about 0.03 electron. In our tests an imbalance of under 0.2 electron followed the gradient poorly.", "Where the asymmetry is near 1, Vzz's sign and axis say little.", "The remaining notes are on the crystal's structure and ground state.", "The crystal's relaxation moved far from the starting structure.", "The crystal's relaxation began in space group C2 with 5 atoms in the primitive cell, and ended within 0.03 Å of the higher symmetry of space group Fmm2.", "The crystal lies 16 meV per atom above another structure of this formula, a measured one (COD 9012064) in space group R-3m."]}, "run_times": {"this_property": ["r²SCAN+rVV10 single point with electric field gradients (5 atoms, 243 k-points, 800 eV cutoff): 46 s on 4 vCPUs (AMD EPYC).", "r²SCAN+rVV10 single point (5 atoms, 243 k-points): 26 s on 4 vCPUs (AMD EPYC).", "Together these used 4.8 vCPU-minutes."]}}